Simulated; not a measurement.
{"formula": "NiPO4", "space_group": "Pnma", "property": "phonon spectrum", "method": {"name": "harmonic phonons by finite displacements in r²SCAN+U", "program": "The DFT code for the forces and phonopy 4.13 for the interpolation, with our own scripts for the force constants and sums", "known_error": "In our tests on crystals that r²SCAN makes magnetic metals, the highest optical frequency at Γ, without any longitudinal shift, was typically 4% from the measured one and at worst 19% (12 crystals), but it gave a stable ferromagnet (hcp Co) a large imaginary mode in two programs."}, "notes": ["The force constants are from frozen waves at 8 distinct wavevectors, on a superlattice that is at least 9 Å across.", "The electrons are smeared by 0.15 eV, which weakens any anomaly that comes from the Fermi surface.", "On a superlattice under 10 Å across the displacements may be off by 5% or more, since it has few of the long waves on which they rest.", "The sums over the modes are given whether or not the crystal survives to each temperature, and leave out anharmonicity, thermal expansion, the electrons' part and the spins' part.", "The k-points can move a metal's low modes far: in our tests a denser mesh raised one by half in one metal, and made a large imaginary one real in another.", "The spectrum is that of this magnetic state, and weak moments that the real metal lacks could hide an instability.", "An instability that the Fermi surface causes between the calculated wavevectors could be missed, as could a weak one to a uniform strain.", "The Debye temperature is that of a Debye spectrum with the same mean frequency, and can lie far from the usual one, which rests on the sound waves.", "The dispersion's lines are in the reciprocal axes of the conventional cell, and run from Γ up to the wave that doubles the primitive cell. A point with * is interpolated, which is least sure for the lowest branches, and can make a real mode imaginary. On a superlattice under 10 Å across, a low mode with * can be off by half or more, as one was in our test of HfVGe.", "Wavevectors q are in the reciprocal axes of the conventional cell.", "The remaining notes are on the crystal's structure and ground state.", "r²SCAN+U can choose the wrong magnetic order, or give one to a crystal that really has none."], "caution": "Some of these results are doubtful; see the notes after them.", "structure": {"cell": {"a": 9.573, "b": 5.632, "c": 4.675}, "sites": [["Ni", "4c", 0.2274, 0.25, 0.0652], ["P", "4c", 0.4102, 0.25, 0.6137], ["O", "4c", 0.0664, 0.25, 0.8273], ["O", "4c", 0.3902, 0.25, 0.2915], ["O", "8d", 0.1639, 0.5389, 0.2701]], "relaxed_in": "r²SCAN+U (U = 2.4 eV on Ni)", "starting_structure": "a calculated one from the Alexandria database"}, "values": {"has_imaginary_modes": false, "highest_frequency_cm-1": 1041, "optical_frequencies_at_gamma_cm-1": [81, 102, 121, 152, 159, 164, 173, 184, 186, 187, 188, 193, 220, 227, 228, 233, 242, 243, 252, 271, 274, 285, 292, 301, 301, 304, 310, 323, 335, 341, 359, 367, 378, 387, 387, 399, 399, 468, 485, 496, 508, 510, 515, 518, 525, 529, 529, 538, 548, 569, 597, 602, 606, 832, 838, 876, 891, 904, 905, 910, 910, 1002, 1003, 1011, 1012, 1016, 1025, 1041, 1041], "frequencies_at_zone_boundary_cm-1": {"q = (1/2, 0, 0)": [56, 56, 65, 65, 107, 107, 143, 143, 170, 170, 180, 180, 184, 184, 208, 208, 225, 225, 240, 240, 250, 250, 279, 279, 284, 284, 289, 289, 310, 310, 321, 321, 363, 363, 376, 376, 384, 384, 401, 401, 474, 474, 507, 507, 509, 509, 519, 519, 531, 531, 543, 543, 582, 582, 606, 606, 835, 835, 884, 884, 904, 904, 910, 910, 997, 997, 1010, 1010, 1032, 1032, 1038, 1038], "q = (0, 1/2, 0)": [101, 101, 105, 105, 135, 135, 136, 136, 175, 175, 184, 184, 222, 222, 228, 228, 229, 229, 241, 241, 249, 249, 258, 258, 289, 289, 313, 313, 322, 322, 332, 332, 347, 347, 383, 383, 390, 390, 390, 390, 487, 487, 488, 488, 510, 510, 524, 524, 527, 527, 544, 544, 593, 593, 602, 602, 871, 871, 872, 872, 903, 903, 908, 908, 1008, 1008, 1015, 1015, 1018, 1018, 1040, 1040], "q = (1/2, 0, 1/2)": [103, 103, 110, 110, 143, 143, 160, 160, 184, 184, 195, 195, 201, 201, 205, 205, 236, 236, 236, 236, 240, 240, 245, 245, 275, 275, 280, 280, 305, 305, 317, 317, 370, 370, 374, 374, 375, 375, 394, 394, 481, 481, 516, 516, 517, 517, 520, 520, 528, 528, 532, 532, 591, 591, 597, 597, 851, 851, 858, 858, 908, 908, 912, 912, 996, 996, 1009, 1009, 1027, 1027, 1032, 1032], "q = (0, 0, 1/2)": [106, 106, 125, 125, 148, 148, 154, 154, 180, 180, 185, 185, 206, 206, 207, 207, 216, 216, 220, 220, 250, 250, 251, 251, 260, 260, 301, 301, 318, 318, 322, 322, 333, 333, 369, 369, 394, 394, 410, 410, 480, 480, 505, 505, 517, 517, 520, 520, 526, 526, 535, 535, 587, 587, 603, 603, 850, 850, 858, 858, 908, 908, 911, 911, 999, 999, 1010, 1010, 1016, 1016, 1036, 1036], "q = (0, 1/2, 1/2)": [114, 114, 148, 148, 156, 156, 183, 183, 190, 190, 193, 193, 200, 200, 204, 204, 208, 208, 223, 223, 238, 238, 250, 250, 280, 280, 300, 300, 310, 310, 325, 325, 333, 333, 394, 394, 394, 394, 410, 410, 488, 488, 490, 490, 513, 513, 522, 522, 532, 532, 535, 535, 591, 591, 604, 604, 872, 872, 874, 874, 908, 908, 909, 909, 1004, 1004, 1011, 1011, 1019, 1019, 1037, 1037], "q = (1/2, 1/2, 0)": [119, 119, 119, 119, 127, 127, 127, 127, 175, 175, 175, 175, 218, 218, 218, 218, 241, 241, 241, 241, 253, 253, 253, 253, 299, 299, 299, 299, 319, 319, 319, 319, 376, 376, 376, 376, 389, 389, 389, 389, 486, 486, 486, 486, 516, 516, 516, 516, 538, 538, 538, 538, 598, 598, 598, 598, 871, 871, 871, 871, 905, 905, 905, 905, 1004, 1004, 1004, 1004, 1034, 1034, 1034, 1034], "q = (1/2, 1/2, 1/2)": [128, 128, 128, 128, 156, 156, 156, 156, 192, 192, 192, 192, 211, 211, 211, 211, 218, 218, 218, 218, 254, 254, 254, 254, 283, 283, 283, 283, 313, 313, 313, 313, 371, 371, 371, 371, 394, 394, 394, 394, 491, 491, 491, 491, 521, 521, 521, 521, 533, 533, 533, 533, 597, 597, 597, 597, 872, 872, 872, 872, 908, 908, 908, 908, 1003, 1003, 1003, 1003, 1030, 1030, 1030, 1030]}, "dispersion_cm-1": {"(ζ, 0, 0)": {"ζ = 0": [0, 0, 0, 81, 102, 121, 152, 159, 164, 173, 184, 186, 187, 188, 193, 220, 227, 228, 233, 242, 243, 252, 271, 274, 285, 292, 301, 301, 304, 310, 323, 335, 341, 359, 367, 378, 387, 387, 399, 399, 468, 485, 496, 508, 510, 515, 518, 525, 529, 529, 538, 548, 569, 597, 602, 606, 832, 838, 876, 891, 903, 905, 910, 910, 1002, 1003, 1011, 1012, 1016, 1025, 1041, 1041], "ζ = 1/4*": [33, 34, 49, 80, 90, 129, 141, 154, 165, 170, 182, 184, 186, 187, 200, 219, 219, 232, 235, 238, 244, 257, 273, 277, 286, 289, 290, 296, 306, 311, 317, 333, 348, 366, 373, 374, 384, 388, 400, 400, 469, 481, 499, 507, 513, 513, 518, 523, 524, 537, 537, 547, 573, 592, 604, 606, 833, 837, 879, 889, 904, 904, 910, 910, 999, 1000, 1009, 1012, 1022, 1031, 1039, 1041], "ζ = 1/2": [56, 56, 65, 65, 107, 107, 143, 143, 170, 170, 180, 180, 184, 184, 208, 208, 225, 225, 240, 240, 250, 250, 279, 279, 284, 284, 289, 289, 310, 310, 321, 321, 363, 363, 376, 376, 384, 384, 401, 401, 474, 474, 507, 507, 509, 509, 519, 519, 531, 531, 543, 543, 582, 582, 606, 606, 835, 835, 884, 884, 904, 904, 910, 910, 997, 997, 1010, 1010, 1032, 1032, 1038, 1038]}, "(0, ζ, 0)": {"ζ = 0": [0, 0, 0, 81, 102, 121, 152, 159, 164, 173, 184, 186, 187, 188, 193, 220, 227, 228, 233, 242, 243, 252, 271, 274, 285, 292, 301, 301, 304, 310, 323, 335, 341, 359, 367, 378, 387, 387, 399, 399, 468, 485, 496, 508, 510, 515, 518, 525, 529, 529, 538, 548, 569, 597, 602, 606, 832, 838, 876, 891, 903, 905, 910, 910, 1002, 1003, 1011, 1012, 1016, 1025, 1041, 1041], "ζ = 1/4*": [54, 59, 86, 107, 126, 131, 140, 158, 162, 171, 178, 184, 200, 202, 215, 222, 228, 238, 238, 242, 242, 250, 269, 270, 278, 303, 304, 308, 310, 318, 323, 335, 342, 361, 368, 379, 384, 385, 398, 399, 471, 485, 496, 501, 507, 519, 520, 520, 528, 528, 541, 547, 578, 599, 602, 603, 846, 850, 879, 886, 904, 906, 907, 909, 1004, 1007, 1011, 1013, 1018, 1022, 1040, 1041], "ζ = 1/2": [101, 101, 105, 105, 135, 135, 136, 136, 175, 175, 184, 184, 222, 222, 228, 228, 229, 229, 241, 241, 249, 249, 258, 258, 289, 289, 313, 313, 322, 322, 332, 332, 347, 347, 383, 383, 390, 390, 390, 390, 487, 487, 488, 488, 510, 510, 524, 524, 527, 527, 544, 544, 593, 593, 602, 602, 871, 871, 872, 872, 903, 903, 908, 908, 1008, 1008, 1015, 1015, 1018, 1018, 1040, 1040]}, "(0, 0, ζ)": {"ζ = 0": [0, 0, 0, 81, 102, 121, 152, 159, 164, 173, 184, 186, 187, 188, 193, 220, 227, 228, 233, 242, 243, 252, 271, 274, 285, 292, 301, 301, 304, 310, 323, 335, 341, 359, 367, 378, 387, 387, 399, 399, 468, 485, 496, 508, 510, 515, 518, 525, 529, 529, 538, 548, 569, 597, 602, 606, 832, 838, 876, 891, 903, 905, 910, 910, 1002, 1003, 1011, 1012, 1016, 1025, 1041, 1041], "ζ = 1/4*": [55, 65, 100, 119, 129, 137, 146, 158, 171, 179, 179, 180, 186, 207, 211, 219, 220, 223, 225, 234, 241, 245, 256, 268, 269, 284, 286, 306, 308, 308, 326, 332, 340, 349, 365, 386, 392, 393, 397, 401, 471, 485, 498, 508, 512, 513, 522, 525, 526, 529, 538, 540, 574, 596, 597, 609, 836, 843, 868, 880, 905, 906, 910, 912, 1000, 1002, 1009, 1014, 1015, 1019, 1038, 1039], "ζ = 1/2": [106, 106, 125, 125, 148, 148, 154, 154, 180, 180, 185, 185, 206, 206, 207, 207, 216, 216, 220, 220, 250, 250, 251, 251, 260, 260, 301, 301, 318, 318, 322, 322, 333, 333, 369, 369, 394, 394, 410, 410, 480, 480, 505, 505, 517, 517, 520, 520, 526, 526, 535, 535, 587, 587, 603, 603, 850, 850, 858, 858, 908, 908, 911, 911, 999, 999, 1010, 1010, 1016, 1016, 1036, 1036]}}, "density_of_states": {"bin_width_cm-1": 100, "percent_of_modes": [2, 16, 20, 17, 5, 16, 2, 0, 6, 6, 10]}, "mean_frequency_cm-1": 468, "mean_frequency_by_element_cm-1": {"Ni": 251, "P": 571, "O": 497}, "debye_temperature_of_the_mean_frequency_K": 898, "widest_gap_cm-1": 223, "branch_groups": [{"branches": 40, "range_cm-1": [0, 410], "kinetic_energy_percent": {"O": 61, "Ni": 28, "P": 12}}, {"branches": 12, "range_cm-1": [468, 548], "kinetic_energy_percent": {"O": 80, "P": 16}}, {"branches": 4, "range_cm-1": [569, 609], "kinetic_energy_percent": {"O": 67, "P": 26}}, {"branches": 4, "range_cm-1": [832, 891], "kinetic_energy_percent": {"O": 63, "P": 37}}, {"branches": 4, "range_cm-1": [903, 912], "kinetic_energy_percent": {"O": 89, "P": 10}}, {"branches": 8, "range_cm-1": [996, 1041], "kinetic_energy_percent": {"O": 68, "P": 32}}], "zero_point_energy_meV_per_atom": 87.1, "vibrational_free_energy_meV_per_atom": {"50 K": 87, "100 K": 86, "200 K": 80, "298 K": 67, "600 K": -4, "1000 K": -150}, "vibrational_entropy_J_per_K_mol_atoms": {"50 K": 0.6, "100 K": 3.0, "200 K": 9.4, "298 K": 15.3, "600 K": 28.9, "1000 K": 40.7}, "isochoric_heat_capacity_J_per_K_mol_atoms": {"50 K": 1.6, "100 K": 6.0, "200 K": 12.7, "298 K": 16.7, "600 K": 21.9, "1000 K": 23.7}, "isochoric_specific_heat_at_298_K_J_per_g_K": 0.651, "mean_on_site_force_constant_N_per_m": {"Ni": 271, "P": 790, "O": 311}, "rms_displacement_along_one_axis_at_298_K_Å": {"Ni": 0.067, "P": 0.065, "O": 0.084}, "rms_displacement_along_one_axis_at_0_K_Å": {"Ni": 0.038, "P": 0.04, "O": 0.056}, "rms_displacement_by_axis_at_298_K_Å": {"Ni": {"a": 0.066, "b": 0.066, "c": 0.068}, "P": {"a": 0.062, "b": 0.066, "c": 0.068}, "O": {"a": 0.081, "b": 0.089, "c": 0.08}}}, "ground_state": {"method": "r²SCAN+U", "program": "dft", "energy_above_hull_meV_per_atom": 149, "magnetic_order": "ferromagnetic"}, "notes_on_the_results": {"notes": ["The zone's boundary is listed only where a wave doubles the cell. The softest mode there has 41% of its kinetic energy on O, 38% on Ni and 21% on P, and moves the atoms mostly along c.", "It's calculated as a metal, without LO–TO splitting, so if the real crystal has a gap, the top of each band of modes may be too low.", "The forces are those of its calculated ferromagnetic order at 0 K.", "The remaining notes are on the crystal's structure and ground state.", "Another structure of this formula, one from the Materials Project in space group P2_1/m, lies 25 meV per atom below the crystal.", "The crystal comes out as a metal with its U, which suits insulators: a U favours moments, and an order of charges or orbitals that would open a gap can be missed."]}, "run_times": {"this_property": ["r²SCAN+U single point, 92 runs (spin-polarised): from 27 s (24 atoms, 192 k-points) to 2.7 min (48 atoms, 96 k-points) on 16 vCPUs (AMD EPYC), summing to 2.6 h.", "phonopy, phonon spectrum and thermal properties from given force constants (24 atoms): 3 s on 4 vCPUs (AMD EPYC).", "phonopy, phonon density of states from given force constants (24 atoms): 2 s on 4 vCPUs (AMD EPYC).", "phonopy, phonon dispersion from given force constants (24 atoms): 2 s on 4 vCPUs (AMD EPYC).", "Together these used 42 vCPU-hours."]}}